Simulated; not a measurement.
{"formula": "RbAu3Ga2", "space_group": "Pnma", "property": "optical response and colour of a metal", "method": {"name": "r²SCAN", "program": "dft", "known_error": "In our tests on 21 metals, its reflectance near 633 nm missed the measured one by 4 percentage points in the median, but by 19 to 28 in copper, TiN and AuAl₂, and in an earlier test by 38 in VN."}, "notes": ["The spectrum is that of independent particles, without local fields or spin–orbit coupling. The free electrons' damping isn't calculated, but taken as 0.1 eV. The transitions between bands are smeared by 0.1 eV, and their lifetimes, which would smooth peaks and dips, are left out.", "A reflectance is a flat surface's at normal incidence, and the colour is that of its mirror reflection in daylight. They and ε are means over polarisations. The film is free-standing and has that mean ε, and the sunlight is AM1.5G. The sphere is far smaller than the wavelength, and a value for a range is a mean over photon energy.", "r²SCAN puts the filled d bands of Au too high, so any transitions from them begin too low, in a true metal by some tenths of an eV.", "The lowest plasmon is taken as the first energy at which ε₁ rises through zero with an ε₂ under 2, or under 5 if that zero is sharp. The strongest peak of energy loss can lie far higher. Over 8 eV ε₁ often grazes zero, so the plasmon can be many eV wide, and another zero could have counted. Its energy hasn't been tested against measurement."], "structure": {"cell": {"a": 13.419, "b": 5.64, "c": 7.043}, "sites": [["Rb", "4c", 0.0727, 0.25, 0.0992], ["Au", "4c", 0.2853, 0.25, 0.3905], ["Au", "4c", 0.29, 0.25, 0.7991], ["Au", "4c", 0.4952, 0.25, 0.923], ["Ga", "8d", 0.1541, 0.5026, 0.6033]], "relaxed_in": "r²SCAN", "starting_structure": "a measured one from the Crystallography Open Database"}, "values": {"unscreened_plasma_energy_of_free_electrons_eV": 2.98, "least_unscreened_plasma_energy_over_polarisations_eV": 2.03, "polarisation_of_plasmon_and_onset": "along b", "lowest_plasmon_eV": 9.0, "interband_onset_eV": null, "reflectance_percent": {"450 nm": 55, "550 nm": 57, "633 nm": 58, "650 nm": 58}, "permittivity_at_633_nm": {"ε1": -2.9, "ε2": 18}, "interband_ε2": {"0.5 eV": 67, "0.75 eV": 56, "1 eV": 33, "1.25 eV": 29, "1.5 eV": 21, "2 eV": 18, "3 eV": 9.2, "5 eV": 4.4}, "plasmonic_quality_−ε1/ε2_at_633_nm": 0.16, "colour_CIELAB": {"L*": 80, "a*": 0, "b*": 2, "C*": 2}, "sunlight_absorbed_by_an_opaque_piece_percent": 40, "daylight_through_a_10_nm_film_percent": 27, "width_of_hyperbolic_range_eV": 0.0, "absorption_of_a_small_sphere_in_water_um2_per_um3": {"400 to 700 nm": 20, "700 to 1350 nm": 5.3}, "mean_interband_ε2_from_800_to_2500_nm": 40}, "ground_state": {"method": "r²SCAN", "program": "dft", "energy_above_hull_meV_per_atom": 0, "magnetic_order": "none"}, "notes_on_the_results": {"notes": ["The free electrons' plasma energy is 2.98 eV (2.8 along a, 3.9 along b and 2.0 along c). The plasmon is given for light polarised along b, where the crystal conducts best. With the transitions between bands, the lowest plasmon lies at 9.00 eV, where that polarisation's ε₁ rises through zero and ε₂, with the free electrons' part, is 1.7.", "For light polarised along b, the ε₂ of the transitions between bands is already over 1 at 0.3 eV, the lowest energy that is looked at, so no onset is given. A clear window, in which it stays under 1 just above the plasmon, is looked for only where the plasmon lies under 5 eV.", "At 633 nm, by axis, ε is −0.35 + 20i along a, −11 + 13i along b and 2.7 + 19i along c. Depending on the polarisation, it reflects 54% along a, 68% along b and 51% along c, a contrast of 17 points.", "The absorption of a small sphere of it in water has no strong, clear peak between 0.5 and 5 eV, but rises to 101 μm² per μm³ by 5 eV. The sphere's plasmon needs ε₁ near −3.5 and a small ε₂.", "From 1.03 eV to 2.10 eV, ε₁ is negative for one polarisation and positive for another, and that is the widest of several such stretches. But to count as hyperbolic it has to be larger in size than ε₂ in both, and no such range is 0.05 eV wide. Within that stretch it comes nearest at 1.80 eV, where ε is 0.87 + 21i along a, −15 + 16i along b and 3.5 + 18i along c."]}, "run_times": {"this_property": ["r²SCAN single point with independent-particle optics (24 atoms, 126 k-points, 150 empty bands, k·p interpolation between the k-points): 8.0 min on one H100 GPU."]}}